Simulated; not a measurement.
{"formula": "CaZrSb2", "space_group": "R-3m", "property": "optical response and colour of a metal", "method": {"name": "r²SCAN+rVV10", "program": "dft", "known_error": "In our tests on 21 metals, its reflectance near 633 nm missed the measured one by 4 percentage points in the median, but by 19 to 28 in copper, TiN and AuAl₂, and in an earlier test by 38 in VN."}, "notes": ["The spectrum is that of independent particles, without local fields or spin–orbit coupling. The free electrons' damping isn't calculated, but taken as 0.1 eV. The transitions between bands are smeared by 0.1 eV, and their lifetimes, which would smooth peaks and dips, are left out.", "A reflectance is a flat surface's at normal incidence, and the colour is that of its mirror reflection in daylight. They and ε are means over polarisations. The film is free-standing and has that mean ε, and the sunlight is AM1.5G. The sphere is far smaller than the wavelength, and a value for a range is a mean over photon energy. The dip is the lowest clear local minimum from 390 to 750 nm, and its place is only rough.", "The lowest plasmon is taken as the first energy at which ε₁ rises through zero with an ε₂ under 2, or under 5 if that zero is sharp. The strongest peak of energy loss can lie far higher. Over 8 eV ε₁ often grazes zero, so the plasmon can be many eV wide, and another zero could have counted. Its energy hasn't been tested against measurement."], "structure": {"cell": {"a": 4.206, "c": 21.864}, "sites": [["Ca", "3a", 0, 0, 0], ["Zr", "3b", 0, 0, 0.5], ["Sb", "6c", 0, 0, 0.2427]], "relaxed_in": "r²SCAN+rVV10", "starting_structure": "a calculated one from the Alexandria database"}, "values": {"unscreened_plasma_energy_of_free_electrons_eV": 2.64, "least_unscreened_plasma_energy_over_polarisations_eV": 2.17, "polarisation_of_plasmon_and_onset": "across c", "lowest_plasmon_eV": 15.19, "interband_onset_eV": null, "reflectance_percent": {"450 nm": 37, "550 nm": 30, "633 nm": 34, "650 nm": 37}, "permittivity_at_633_nm": {"ε1": 2.9, "ε2": 6.9}, "dip_in_reflectance": {"wavelength_nm": 590, "reflectance_percent": 30}, "interband_ε2": {"0.5 eV": 2.0, "0.75 eV": 13, "1 eV": 23, "1.25 eV": 21, "1.5 eV": 19, "2 eV": 6.6, "3 eV": 11, "5 eV": 7.9}, "colour_CIELAB": {"L*": 62, "a*": 5, "b*": -8, "C*": 10}, "sunlight_absorbed_by_an_opaque_piece_percent": 57, "daylight_through_a_10_nm_film_percent": 50, "width_of_hyperbolic_range_eV": 0.0, "absorption_of_a_small_sphere_in_water_um2_per_um3": {"400 to 700 nm": 14, "700 to 1350 nm": 6.3}, "mean_interband_ε2_from_800_to_2500_nm": 17}, "ground_state": {"method": "r²SCAN+rVV10", "program": "dft", "energy_above_hull_meV_per_atom": 0, "magnetic_order": "none"}, "notes_on_the_results": {"notes": ["The free electrons' plasma energy is 2.64 eV (2.8 across c and 2.2 along c). The plasmon is given for light polarised across c, where the crystal conducts best. That polarisation's ε₁ first rises through zero at 0.53 eV, but with an ε₂ of 7.3 that is too damped to count as a plasmon. The lowest zero that is sharp, or has little loss, is the plasmon at 15.19 eV.", "Up to 8 eV, the mean ε₂ of the transitions between bands has local peaks of 23 at 1.0 eV, 13 at 3.7 eV and 6.3 at 6.9 eV. For light polarised across c, the ε₂ of the transitions between bands is already over 1 at 0.3 eV, the lowest energy that is looked at, so no onset is given. A clear window, in which it stays under 1 just above the plasmon, is looked for only where the plasmon lies under 5 eV.", "Between 0.5 and 5 eV, a small sphere of it in water absorbs with its most prominent peak at 1.89 eV, where its cross-section for each volume is 20 μm² per μm³ and ε is −1.2 + 7.3i for the polarisation that absorbs most. By 5 eV that cross-section has risen further, to 63. The sphere's plasmon needs ε₁ near −3.5 and a small ε₂.", "From 1.42 eV to 1.94 eV, ε₁ is negative for one polarisation and positive for another, and that is the widest of several such stretches. But to count as hyperbolic it has to be larger in size than ε₂ in both, and no such range is 0.05 eV wide. Within that stretch it comes nearest at 1.68 eV, where ε is −6.6 + 13i across c and 7.5 + 9.4i along c."]}, "run_times": {"this_property": ["r²SCAN+rVV10 single point with independent-particle optics (4 atoms, 500 k-points, 69 bands, k·p interpolation between the k-points): 44 s on 4 vCPUs (AMD EPYC)."]}}